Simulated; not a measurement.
{"formula": "Rb2NaGeBr5", "space_group": "Cmc2_1", "property": "electric field gradients and quadrupole couplings", "method": {"name": "r²SCAN+rVV10", "program": "dft", "known_error": "In our tests on 74 crystals, 83 quadrupole couplings of various elements lay typically 10% from the measured ones, and within 25% four times in five, though small ones can be far off."}, "notes": ["The gradients are for atoms at rest. Vzz is the tensor's principal value of largest size. A coupling is the size of eQVzz/h, for the isotope's tabulated quadrupole moment Q (Stone, IAEA, INDC(NDS)-0833, 2021). A site's number counts its element's sites in the structure's order.", "The remaining notes are on the crystal's structure and ground state.", "The gap of a halide in r²SCAN+rVV10 is typically 25 to 35% too narrow, by our tests."], "caution": "Some of these results are doubtful; see the notes after them.", "values": {"sites": {"Rb1": {"Vzz_1e21_V_per_m2": -2.11, "asymmetry": 0.87, "isotope": "87Rb", "quadrupole_coupling_size_MHz": 6.8, "highest_NQR_line_MHz": 3.8}, "Rb2": {"Vzz_1e21_V_per_m2": -2.79, "asymmetry": 0.95, "isotope": "87Rb", "quadrupole_coupling_size_MHz": 8.99, "highest_NQR_line_MHz": 5.13}, "Na": {"Vzz_1e21_V_per_m2": 0.56, "asymmetry": 0.08, "isotope": "23Na", "quadrupole_coupling_size_MHz": 1.42, "highest_NQR_line_MHz": 0.71}, "Ge": {"Vzz_1e21_V_per_m2": -3.48, "asymmetry": 0.62, "isotope": "73Ge", "quadrupole_coupling_size_MHz": 16.5, "highest_NQR_line_MHz": 2.66}, "Br1": {"Vzz_1e21_V_per_m2": -14.5, "asymmetry": 0.94, "Vzz_axis": "towards a neighbouring Na", "isotope": "79Br", "quadrupole_coupling_size_MHz": 108, "highest_NQR_line_MHz": 61.3}, "Br2": {"Vzz_1e21_V_per_m2": 5.93, "asymmetry": 0.6, "Vzz_axis": "along a", "isotope": "79Br", "quadrupole_coupling_size_MHz": 44.3, "highest_NQR_line_MHz": 23.4}, "Br3": {"Vzz_1e21_V_per_m2": 22.3, "asymmetry": 0.34, "Vzz_axis": "towards a neighbouring Ge", "isotope": "79Br", "quadrupole_coupling_size_MHz": 166, "highest_NQR_line_MHz": 84.7}, "Br4": {"Vzz_1e21_V_per_m2": 8.75, "asymmetry": 0.13, "Vzz_axis": "along its bonds to Ge and Na", "isotope": "79Br", "quadrupole_coupling_size_MHz": 65.3, "highest_NQR_line_MHz": 32.7}, "Br5": {"Vzz_1e21_V_per_m2": 21.2, "asymmetry": 0.53, "Vzz_axis": "towards a neighbouring Ge", "isotope": "79Br", "quadrupole_coupling_size_MHz": 158, "highest_NQR_line_MHz": 82.9}}}, "structure": {"cell": {"a": 4.804, "b": 18.554, "c": 13.336}, "sites": [["Rb", "4a", 0, 0.1113, 0], ["Rb", "4a", 0, 0.1431, 0.3729], ["Na", "4a", 0, 0.215, 0.6569], ["Ge", "4a", 0, 0.4633, 0.2357], ["Br", "4a", 0, 0.055, 0.6396], ["Br", "4a", 0, 0.2877, 0.0261], ["Br", "4a", 0, 0.3305, 0.3074], ["Br", "4a", 0, 0.3705, 0.6845], ["Br", "4a", 0, 0.4898, 0.9196]], "relaxed_in": "r²SCAN+rVV10", "starting_structure": "a calculated one from the Alexandria database"}, "ground_state": {"method": "r²SCAN+rVV10", "program": "dft", "energy_above_hull_meV_per_atom": 57, "magnetic_order": "none"}, "notes_on_the_results": {"notes": ["By Löwdin's projections, Br1's p orbital along the axis of Vzz holds 1.92 electrons, and the two across it 1.73 each on average; Br3's p orbital along the axis of Vzz holds 1.66 electrons, and the two across it 1.92 each on average; Br5's p orbital along the axis of Vzz holds 1.65 electrons, and the two across it 1.92 each on average. These counts move charge from anions to cations, so they compare only between sites with like neighbours, and to about 0.03 electron. In our tests such counts followed large changes of a gradient, but not always those of about 10%.", "Where the asymmetry is near 1, Vzz's sign and axis say little."]}, "run_times": {"this_property": ["r²SCAN+rVV10 single point with electric field gradients (18 atoms, 80 k-points): 25 s on 16 vCPUs (Intel Xeon).", "r²SCAN+rVV10 single point (18 atoms, 80 k-points): 51 s on 16 vCPUs (Intel Xeon).", "Together these used 20 vCPU-minutes."]}}